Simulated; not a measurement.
{"formula": "Rb3NpSn2Te6", "space_group": "C2/m", "property": "band gap", "method": {"name": "HSE06, without phonons or spin–orbit coupling", "program": "dft", "known_error": "In our tests HSE06 gave no result for about one crystal in 500."}, "notes": ["The remaining notes are on the crystal's structure and ground state.", "A partly filled 5f shell has several states in r²SCAN, and a calculation can end in one that is up to 0.1 eV per atom above the lowest, with another gap and another ranking of the magnetic orders. In our tests, r²SCAN's volumes for metals with moments on uranium, plutonium or americium ran from 6% too small to 15% too large.", "The ground state's moments on neptunium are the spins alone, without the orbital moments that spin–orbit coupling brings. The real moments on neptunium, and their order, may be quite different, and in many such metals they vanish.", "r²SCAN+rVV10 can give a metal moments that are too large, or that the real one lacks, and can choose the wrong order."], "caution": "The crystal's structure or ground state is in some doubt; see the notes after the results.", "values": {"band_gap_eV": null}, "structure": {"cell": {"a": 7.891, "b": 13.677, "c": 8.757, "beta": 107.48}, "sites": [["Rb", "2a", 0, 0, 0], ["Rb", "4g", 0, 0.3295, 0], ["Np", "2d", 0, 0.5, 0.5], ["Sn", "4h", 0, 0.166, 0.5], ["Te", "4i", 0.2406, 0, 0.6993], ["Te", "8j", 0.2287, 0.337, 0.6979]], "relaxed_in": "r²SCAN+rVV10", "starting_structure": "a calculated one from the Alexandria database"}, "ground_state": {"method": "r²SCAN+rVV10", "program": "dft", "energy_above_hull_meV_per_atom": 51, "band_gap_eV": 0.0, "band_gap_with_spin_orbit_eV": 0.0, "magnetic_order": "antiferromagnetic"}, "notes_on_the_results": {"notes": ["HSE06 gave no result. The electrons did not reach self-consistency.", "The remaining notes are on the crystal's structure and ground state.", "The ground state's Fermi level lies about 0.3 eV below a gap of about 0.3 eV, with 2 holes between them for every 24 atoms. DFT can miss strong correlation in the 5f bands of neptunium, so the real states at the Fermi level may be quite different."]}, "run_times": {"this_property": ["HSE06 single point with band energies, with its SCF unconverged, 4 runs (24 atoms, 8 k-points, bands at 10 k-points, spin-polarised): 3.7 to 17 min each on 32 vCPUs (Intel Xeon), summing to 36 min.", "PBEsol+U single point, 3 runs (24 atoms, 4 k-points, spin-polarised): 55 s to 18 min each on 4 vCPUs (Intel Xeon), summing to 21 min.", "PBEsol+U search for the lowest filling of the orbitals (24 atoms, 4 k-points, spin-polarised, light settings): 15 min on 4 vCPUs (Intel Xeon).", "Together these used 22 vCPU-hours."]}}